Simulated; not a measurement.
{"material": "amorphous Ag₂₅Ge₉Te₆₆", "nominal_atomic_percent": {"Ag": 25.0, "Ge": 9.0, "Te": 66.0}, "how_its_cells_were_made": "The learned potential PET-MAD-S 1.6 cooled 6 melts of about 100 atoms (starting temperature 1000 to 1100 K) at 7.5 to 8.7 K/ps, under 1 GPa and with its pressure corrected to DFT's, to 45% of their starting temperature, and then to 300 K in a few ps. VASP, in r²SCAN+rVV10 without spin, then relaxed each glass's atoms and volume at 0 K. The melts were cooled under a load, which was chosen to bring six trial glasses near their measured densities. So fast a quench leaves more disorder than a real glass has, and the composition may really crystallise or unmix.", "cell": "Number 4 of 6. One cell's values scatter about the glass's.", "atoms_in_the_cell": {"Ag": 26, "Ge": 9, "Te": 68}, "structure": {"method": "A learned potential's quench, last relaxed in r²SCAN+rVV10 by our DFT code.", "cubic_cell_side_angstrom": 14.506, "positions_angstrom": {"Ag": [[6.61, 5.01, 4.5], [5.51, 11.86, 10.93], [3.13, 0.19, 0.73], [7.45, 4.68, 7.36], [8.11, 13.98, 3.22], [11.6, 7.83, 2.91], [5.81, 13.67, 1.2], [7.02, 11.42, 2.74], [9.9, 7.98, 0.68], [5.04, 9.79, 4.53], [11.42, 11.88, 4.8], [0.66, 6.37, 6.98], [10.9, 5.63, 6.85], [6.28, 7.0, 11.3], [12.01, 2.88, 6.4], [2.54, 0.56, 5.9], [1.49, 8.9, 12.3], [1.12, 10.19, 7.74], [7.34, 11.2, 14.29], [10.28, 2.57, 14.09], [12.15, 8.29, 10.62], [3.93, 7.14, 6.46], [14.09, 0.49, 14.02], [9.5, 7.8, 5.21], [7.03, 9.46, 10.13], [12.45, 14.02, 1.6]], "Ge": [[10.44, 4.02, 10.48], [0.53, 4.69, 12.77], [1.32, 11.2, 3.31], [3.67, 0.79, 9.98], [13.74, 3.43, 1.46], [9.09, 14.3, 6.63], [14.11, 13.64, 6.58], [7.63, 5.23, 13.0], [5.17, 13.1, 7.08]], "Te": [[14.46, 9.82, 10.24], [4.22, 5.1, 11.73], [12.24, 12.07, 7.57], [1.67, 12.22, 5.83], [4.46, 1.96, 2.36], [11.11, 8.47, 7.42], [3.5, 12.82, 9.16], [0.66, 1.12, 7.93], [8.59, 2.87, 11.94], [12.85, 10.89, 0.6], [8.51, 8.91, 13.01], [2.3, 5.11, 2.66], [11.49, 2.11, 2.01], [4.88, 10.16, 14.4], [5.93, 3.72, 9.7], [5.54, 7.42, 0.26], [7.84, 13.26, 10.79], [3.78, 4.83, 4.96], [12.91, 6.22, 8.94], [9.31, 12.99, 13.89], [10.72, 5.41, 4.06], [8.91, 1.73, 4.8], [11.12, 0.02, 8.28], [8.23, 7.04, 9.11], [5.45, 4.15, 14.25], [13.39, 12.26, 11.13], [2.16, 6.53, 13.52], [6.24, 7.57, 2.96], [10.75, 10.3, 12.01], [6.0, 10.53, 7.12], [3.84, 2.67, 8.12], [3.71, 9.21, 8.46], [4.31, 12.02, 2.94], [8.06, 0.67, 0.69], [9.79, 3.31, 8.02], [1.3, 1.23, 11.0], [13.71, 8.72, 6.21], [0.76, 1.49, 3.75], [4.52, 9.4, 11.58], [11.74, 0.56, 12.57], [1.26, 10.7, 14.45], [8.71, 12.08, 5.32], [7.27, 3.6, 2.16], [0.56, 4.63, 10.08], [6.88, 7.18, 6.4], [10.15, 6.55, 11.39], [1.19, 12.85, 12.6], [12.78, 0.51, 4.7], [13.54, 5.44, 3.49], [10.41, 12.14, 1.93], [12.57, 2.5, 10.76], [5.49, 1.2, 11.79], [2.57, 6.49, 8.99], [6.39, 2.34, 6.03], [4.91, 0.03, 4.51], [2.17, 7.86, 2.16], [4.46, 13.46, 13.16], [9.2, 5.13, 0.7], [12.65, 4.88, 13.86], [9.31, 11.1, 9.7], [8.58, 9.14, 2.85], [0.78, 13.79, 1.94], [14.43, 4.0, 5.75], [13.14, 10.11, 3.62], [2.32, 8.79, 4.77], [7.02, 0.28, 8.26], [1.65, 2.38, 13.64], [12.64, 7.94, 0.16]]}}, "density": {"method": "The volume that VASP's r²SCAN+rVV10 gave after the learned potential's quench.", "known_error": "It was about 4% under the measured density in 32 chalcogenide glasses and films.", "g_per_cm3": 6.6}, "thermal_conductivity": {"method": "Calculated by the harmonic theory of Allen and Feldman, in r²SCAN+rVV10 without spin, by our plane-wave PAW DFT code. That relaxed the cell's atoms again at its volume, to 0.003 eV/Å, and found its force constants by perturbation theory, at 420 eV and Γ. They were interpolated to 4×4×4 wavevectors. The long-ranged forces of the Born charges are left out in this cell, where the filled and empty levels at that k-point, which may be a defect's, lie within 0.5 eV, and the levels there are smeared by 0.05 eV. A mode's diffusivity sums its couplings to the others by the heat flux, and we gave that sum's delta function a Gaussian's standard deviation of 0.27 meV, which is four spacings of the lower half of the modes. The modes have Bose–Einstein statistics, and the structure is frozen at every temperature. Anharmonicity, the long free paths of sound waves, any electrons' heat and a film's interfaces are left out.", "known_error": "It usually reads low, and it failed its check on changes. For about 35 chalcogenide glasses and films at room temperature, it gave a median of about 0.75 of the measured value, and 0.6 to 1.15 for eight in ten. Most bulk selenides read about 0.7, as did Ge₂Sb₂Te₅, the best-measured film, while one laboratory's films and two Te-rich glasses mostly read high. It followed the changes among bulk Ge–Ga–Se glasses, but among like tellurides it did worse than assuming none. Other temperatures are unchecked, and many such glasses soften or crystallise below 600 K.", "at_300_k_w_per_m_k": 0.174, "along_x_y_and_z_at_300_k_w_per_m_k": [0.169, 0.176, 0.178], "by_temperature_w_per_m_k": {"100 K": 0.164, "150 K": 0.17, "200 K": 0.173, "250 K": 0.174, "300 K": 0.174, "400 K": 0.175, "500 K": 0.175, "600 K": 0.175}}, "run_times": ["r²SCAN+rVV10 relaxation, perturbation theory and Allen–Feldman sums in our DFT code (103 atoms): 4,132 s on 16 vCPUs (AMD EPYC)."]}